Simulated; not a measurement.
{"material": "amorphous Zn₃₆Sn₃₀Ga₂₉In₅ oxide", "family": "amorphous oxide semiconductors", "design": {"base": "Zn", "second": "Sn", "second_percent": 30, "third": "In", "third_percent": 5, "fourth": "Ga", "fourth_percent": 29}, "nominal_atomic_percent": {"Ga": 11.74, "In": 2.02, "O": 59.51, "Sn": 12.15, "Zn": 14.57}, "method": "One cell of this glass, which learned potentials quenched from the melt and DFT then relaxed. One cell's values scatter about the glass's. Springs kept the hot anions from pairing. So fast a quench leaves more disorder than a real glass has, and the composition may really crystallise or unmix. VASP then calculated the cells in r²SCAN+rVV10 at one k-point, without spin. A cell counts as relaxed if no force is over 0.15 eV/Å. A learned potential proposes how the ions follow a strain or a field, and directions in which it slides are pinned. That can leave one cell's modulus a fifth too high. The moduli are Voigt's averages, an upper bound. Neighbours are counted within 1.32 times the cation's usual distance to its three nearest anions, and their means are over the cations. The mean bond length averages each kind of bond's median. The formation energy is from the elements' crystals and molecules, whose runs had their own cutoff and k-meshes, with no correction. The electrons' responses are plain r²SCAN's. ε∞ is from our DFT code, by perturbation theory on a 3×3×3 mesh, with the cells as VASP had relaxed them. The ions' part of κ is VASP's, with Born charges from a finite field at one k-point. The spectrum is VASP's, of independent electrons on a 3×3×3 mesh, with the empty bands raised by HSE06's shift. Tauc's line is fitted where α is 30,000 to 200,000 per cm, and no gap is given where it ends well below the cells' lowest transitions. The index is at 633 nm, from our DFT code's ε∞, with that spectrum's dispersion.", "check_against_measurements": {"summary": "Against measurements on dense films and bulk glasses of oxides and oxynitrides, this method's mean error, and its root-mean-square error in a change, were: density 1% low and 5% (45 cases); Young's modulus 18% low and 21% (29 cases); index 1% high and 3% (34 cases); dielectric constant κ 3% low and 37% (76 cases); Tauc gap 13% low and 23% (31 cases, and 1 with no value). Over amorphous materials of all sorts, they were 1% high and 2% for 50 bond lengths, and 1% high and 13% for 53 coordination numbers. No formation energy or thermal conductivity was compared. Those cases had ε∞ from VASP's finite field at one k-point, so the index and κ with our DFT code's ε∞ haven't been compared with measurements.", "properties": {"density": {"bar": "met", "least_change_taken_as_resolved": "12%"}, "Young's modulus": {"bar": "missed, with an error in a change of 21% (23% among films), against a bar of 11% and 64% for predicting no change", "least_change_taken_as_resolved": "26%"}, "refractive index": {"bar": "missed, with an error in a change of 4.1% among films, against a bar of 3.5% and 19% for predicting no change", "least_change_taken_as_resolved": "7%"}, "dielectric constant κ": {"bar": "missed, with an error in a change of 37% (45% among films), against a bar of 15% and 90% for predicting no change", "least_change_taken_as_resolved": "57%"}, "mean bond length": {"bar": "missed, with an error in a change of 2.7% among films, against a bar of 2% and 22% for predicting no change", "least_change_taken_as_resolved": "4%"}, "mean coordination number": {"bar": "missed, with an error in a change of 13% (15% among films), against a bar of 10% and 69% for predicting no change", "least_change_taken_as_resolved": "17%"}}}, "atoms_in_the_cell": {"Ga": 12, "In": 2, "O": 60, "Sn": 12, "Zn": 15}, "density_g_per_cm3": 5.857, "youngs_modulus_gpa": 106.568, "mean_coordination": 4.78, "mean_bond_length_angstrom": 1.988, "formation_energy_ev_per_atom": -1.762, "static_dielectric_constant": 14.068, "refractive_index": 2.074, "bulk_modulus_gpa": 100.576, "shear_modulus_gpa": 40.263, "electronic_dielectric_constant": 4.077, "hse06_gap_between_levels_at_gamma_ev": 2.108, "failures": [], "structure_from_the_learned_potential": {"cubic_cell_side_angstrom": 10.816, "positions_angstrom": {"Ga": [[9.343, 10.204, 1.177], [5.858, 8.522, 2.508], [0.103, 7.545, 1.687], [2.9, 9.049, 2.888], [6.85, 0.246, 6.288], [10.383, 10.487, 8.862], [4.448, 10.392, 0.902], [3.884, 1.836, 10.265], [2.553, 1.924, 2.612], [9.959, 4.194, 5.002], [3.883, 6.839, 4.978], [4.469, 6.839, 9.354]], "In": [[8.081, 5.789, 2.433], [2.121, 3.615, 5.201]], "O": [[7.206, 9.6, 3.267], [7.726, 9.46, 5.941], [6.593, 4.085, 8.131], [0.406, 9.138, 7.895], [2.421, 9.88, 4.415], [3.648, 1.513, 1.273], [1.995, 0.413, 6.58], [5.384, 0.451, 5.241], [1.742, 7.41, 2.639], [8.639, 10.256, 8.406], [6.378, 1.117, 7.839], [6.128, 6.198, 9.914], [2.34, 7.51, 5.791], [1.025, 6.298, 8.765], [3.243, 5.243, 4.178], [5.271, 0.58, 10.426], [3.072, 2.916, 6.954], [8.05, 1.547, 5.689], [5.23, 8.694, 0.672], [4.247, 7.535, 3.165], [1.212, 3.493, 9.151], [8.64, 7.159, 9.745], [4.441, 3.485, 9.745], [8.218, 7.053, 4.217], [0.671, 4.923, 6.065], [7.79, 9.853, 0.309], [7.995, 1.762, 10.416], [9.322, 3.268, 3.193], [8.404, 4.478, 5.861], [6.577, 5.085, 3.722], [7.43, 4.325, 0.953], [1.138, 0.707, 2.43], [1.728, 4.88, 1.167], [0.555, 8.158, 0.051], [3.608, 2.336, 4.102], [2.425, 0.93, 9.707], [9.367, 4.296, 8.718], [3.428, 6.41, 0.1], [1.266, 3.144, 3.191], [4.535, 4.409, 1.946], [3.425, 8.246, 8.881], [9.858, 8.901, 2.424], [10.515, 10.761, 10.686], [10.582, 1.398, 8.195], [9.879, 6.029, 1.358], [10.096, 2.985, 0.772], [2.707, 9.63, 1.079], [10.215, 10.722, 4.901], [5.402, 6.93, 5.878], [3.799, 5.662, 8.064], [9.004, 0.806, 2.33], [7.812, 6.712, 7.24], [6.461, 2.197, 2.751], [10.601, 5.425, 3.745], [10.554, 8.214, 5.221], [0.003, 2.513, 5.324], [6.391, 9.027, 8.961], [7.0, 7.293, 1.649], [4.663, 10.098, 2.744], [5.536, 3.817, 5.769]], "Sn": [[8.147, 2.503, 1.457], [7.849, 5.497, 8.827], [3.19, 5.919, 2.105], [6.984, 8.067, 10.619], [5.268, 3.567, 3.706], [4.633, 3.908, 7.686], [0.031, 4.34, 2.02], [8.858, 8.988, 4.323], [10.474, 1.479, 3.571], [7.061, 0.22, 9.491], [7.083, 5.977, 5.497], [1.026, 9.609, 5.901]], "Zn": [[1.482, 0.276, 0.465], [7.782, 8.596, 7.652], [10.502, 7.549, 9.273], [3.558, 0.495, 5.494], [2.032, 5.019, 10.024], [2.33, 7.172, 7.674], [1.769, 1.811, 8.089], [6.165, 0.428, 3.488], [9.73, 1.27, 6.5], [10.133, 2.737, 9.677], [7.284, 3.001, 6.635], [2.41, 8.287, 10.48], [0.286, 4.699, 7.922], [5.611, 4.419, 0.278], [0.774, 6.622, 4.894]]}}, "structure_relaxed_by_dft": {"cubic_cell_side_angstrom": 10.791, "positions_angstrom": {"Ga": [[9.323, 10.178, 1.183], [5.842, 8.495, 2.506], [0.094, 7.52, 1.68], [2.887, 9.031, 2.866], [6.84, 0.228, 6.256], [10.373, 10.457, 8.849], [4.433, 10.361, 0.874], [3.868, 1.843, 10.229], [2.547, 1.91, 2.617], [9.928, 4.191, 4.992], [3.879, 6.838, 4.968], [4.48, 6.89, 9.333]], "In": [[8.068, 5.76, 2.438], [2.11, 3.603, 5.197]], "O": [[7.192, 9.574, 3.267], [7.716, 9.415, 5.937], [6.577, 4.055, 8.141], [0.42, 9.102, 7.881], [2.409, 9.87, 4.394], [3.626, 1.506, 1.259], [1.975, 0.421, 6.552], [5.367, 0.431, 5.223], [1.734, 7.389, 2.632], [8.624, 10.207, 8.399], [6.397, 1.14, 7.806], [6.119, 6.182, 9.907], [2.332, 7.522, 5.771], [1.046, 6.283, 8.757], [3.244, 5.227, 4.179], [5.271, 0.594, 10.387], [3.071, 2.923, 6.941], [8.037, 1.534, 5.633], [5.21, 8.653, 0.653], [4.237, 7.51, 3.146], [1.226, 3.474, 9.147], [8.627, 7.147, 9.722], [4.396, 3.512, 9.724], [8.215, 7.01, 4.23], [0.672, 4.917, 6.061], [7.761, 9.837, 0.316], [7.983, 1.759, 10.381], [9.278, 3.277, 3.183], [8.373, 4.44, 5.862], [6.544, 5.083, 3.704], [7.418, 4.325, 0.919], [1.121, 0.698, 2.44], [1.728, 4.871, 1.162], [0.511, 8.177, 0.046], [3.607, 2.322, 4.108], [2.425, 0.898, 9.667], [9.358, 4.272, 8.721], [3.428, 6.405, 0.095], [1.275, 3.149, 3.186], [4.514, 4.389, 1.939], [3.407, 8.28, 8.855], [9.835, 8.878, 2.435], [10.479, 10.78, 10.667], [10.555, 1.392, 8.171], [9.851, 6.002, 1.339], [10.076, 2.957, 0.782], [2.688, 9.608, 1.06], [10.186, 10.683, 4.887], [5.413, 6.967, 5.84], [3.829, 5.705, 8.019], [8.955, 0.806, 2.334], [7.78, 6.655, 7.248], [6.43, 2.2, 2.727], [10.591, 5.415, 3.728], [10.521, 8.178, 5.232], [0.006, 2.504, 5.312], [6.364, 8.994, 8.939], [7.015, 7.282, 1.657], [4.65, 10.078, 2.725], [5.535, 3.85, 5.762]], "Sn": [[8.115, 2.501, 1.444], [7.834, 5.458, 8.849], [3.183, 5.906, 2.096], [6.982, 8.045, 10.603], [5.245, 3.564, 3.702], [4.621, 3.929, 7.668], [0.038, 4.325, 2.008], [8.836, 8.947, 4.32], [10.423, 1.472, 3.571], [7.05, 0.217, 9.461], [7.056, 5.938, 5.497], [1.026, 9.578, 5.879]], "Zn": [[1.471, 0.301, 0.468], [7.773, 8.537, 7.642], [10.476, 7.532, 9.224], [3.541, 0.477, 5.458], [2.074, 4.993, 9.996], [2.331, 7.17, 7.654], [1.774, 1.803, 8.059], [6.15, 0.429, 3.465], [9.701, 1.256, 6.488], [10.112, 2.701, 9.663], [7.27, 2.956, 6.653], [2.366, 8.264, 10.442], [0.295, 4.683, 7.918], [5.582, 4.438, 0.278], [0.772, 6.602, 4.893]]}}, "run_times": ["r²SCAN response to a field in our DFT code, 4 runs (99 to 104 atoms): 28 to 36 s each on one H100."]}